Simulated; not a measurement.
{"formula": "Ag6TaF12", "space_group": "R-3", "property": "electric field gradients and quadrupole couplings", "method": {"name": "r²SCAN", "program": "dft", "known_error": "In our tests on 74 crystals, none a known magnet or with a U, 83 quadrupole couplings lay typically 10% from the measured ones, but small ones can be far off, and in four salts with nearly degenerate d orbitals Fe's Mössbauer splittings were mostly 1.6 to 3 times too large."}, "notes": ["The gradients are for atoms at rest. Vzz is the tensor's principal value of largest size. A coupling is the size of eQVzz/h, for the isotope's tabulated quadrupole moment Q (Stone, IAEA, INDC(NDS)-0833, 2021). A site's number counts its element's sites in the structure's order.", "Spin–orbit coupling is left out, which can move the gradients at and beside Ta. In our tests it moved some heavy elements' by next to nothing, and Bi's in Bi₂Se₃ by over half.", "The gradients are those of the magnetic state, whose order, uneven filling of the orbitals or slight distortion can give a site a gradient or an asymmetry that the structure's symmetry forbids. Where it makes a site's atoms differ, the largest is given. An NQR line leaves out the hyperfine field of that order, which would split it.", "The remaining notes are on the crystal's structure and ground state.", "Without a U, r²SCAN can turn an insulating oxide or halide with moments into a metal.", "r²SCAN can give a metal moments that are too large, or that the real one lacks, and can choose the wrong order."], "caution": "Some of these results are doubtful; see the notes after them.", "values": {"sites": {"Ag": {"Vzz_1e21_V_per_m2": -5.29, "asymmetry": 0.88}, "Ta": {"Vzz_1e21_V_per_m2": 1.71, "asymmetry": 0.0, "Vzz_axis": "along c", "isotope": "181Ta", "quadrupole_coupling_size_MHz": 131, "highest_NQR_line_MHz": 28.0}, "F1": {"Vzz_1e21_V_per_m2": 5.73, "asymmetry": 0.4}, "F2": {"Vzz_1e21_V_per_m2": 3.72, "asymmetry": 0.2}}}, "structure": {"cell": {"a": 10.246, "c": 9.966}, "sites": [["Ag", "18f", 0.0296, 0.2393, 0.6376], ["Ta", "3a", 0, 0, 0], ["F", "18f", 0.0145, 0.2306, 0.3935], ["F", "18f", 0.0586, 0.1733, 0.8902]], "relaxed_in": "r²SCAN", "starting_structure": "a calculated one from the Alexandria database"}, "ground_state": {"method": "r²SCAN", "program": "dft", "energy_above_hull_meV_per_atom": 52, "magnetic_order": "ferromagnetic", "kind_of_order_is_decided_in_this_method": false}, "notes_on_the_results": {"notes": ["By Löwdin's projections, Ta's d orbitals hold 2.54 electrons, and dxy + dx²−y² − (dxz + dyz)/2 − dz² is +0.01, with z along the axis of Vzz. These counts move charge from anions to cations, so they compare only between sites with like neighbours, and to about 0.03 electron. A positive imbalance makes Vzz more positive, but uneven p orbitals, which aren't counted, often outweigh it.", "At Ag, F1 and F2, a coarser mesh of k-points may change the gradient by up to a quarter, or by 0.04 × 10²¹ V/m² where it is small.", "Where the asymmetry is near 1, Vzz's sign and axis say little.", "The remaining notes are on the crystal's structure and ground state.", "The magnetic order is undecided, since a rougher run with opposed spins, which are slight within the atomic spheres, ended near or below parallel spins and wasn't followed up.", "The ground state's Fermi level lies about 0.2 eV below a gap of about 1.5 eV, with 1 hole between them for every 19 atoms."]}, "run_times": {"this_property": ["r²SCAN single point with electric field gradients, 2 runs (19 atoms, spin-polarised): 44 s (320 k-points) and 99 s (686 k-points) on 16 vCPUs (AMD EPYC).", "r²SCAN single point (19 atoms, 320 k-points, spin-polarised): 58 s on 16 vCPUs (AMD EPYC).", "Together these used 54 vCPU-minutes."]}}